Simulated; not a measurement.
{"material": "amorphous SiO₂/largely crystalline HfO₂ with an oxide layer of 75% Ge and 25% Ti", "family": "dipole layers between amorphous silica and largely crystalline hafnia", "design": {"dopant": "Ge", "codopant": "Ti", "share": 25}, "added_cations_1e14_per_cm2": {"Ge": 5.44, "Ti": 1.81}, "method": "Learned potentials made this structure. NEP89 quenched the two films, and PET-MAD relaxed them, and then, with every mass set to 25 u, melted the middle of the stack at 5000 K, held it at 3200 K for 4.5 ps, cooled it to 1400 K in 9 ps and then to 100 K, and relaxed it. r²SCAN at 500 eV (PAW, Γ point, dipole correction) then relaxed it for up to 12 steps, towards 0.12 eV/Å. Atoms tagged 0 stayed where the potentials put them, and those tagged 2 moved as one body. The undoped stacks' and crystalline oxides' values were calculated beforehand in the DFT code, with the same PAW files. A threshold shift is the vacuum step of a blank, which is the same stack with a layer of HfO₂, less this stack's.", "check_against_measurements": "This method missed its check: for six elements, differences between mean shifts were 0.32 V off, where 0.25 was allowed and predicting no change gives 0.44. That supports a large change's direction, and not its size. The other quantities are unchecked. No measured shift was compared for Ge. Measured with Ti alone, in other stacks: about +0.25 V for 1 nm of its oxide (Maeng et al., Applied Physics Letters 96, 082905, 2010).", "limits": "There is no silicon channel, gate metal or fixed charge, and the layer was put at the interface by hand. The potentials have no explicit long-range electrostatics. PET-MAD's energies favour large dipoles more than r²SCAN's do, so it probably exaggerates differences between layers. The slab's free faces can set its gap. The melt's height is fixed by an assumed volume for each oxide, which the added thickness mostly repeats.", "note": "This is one small glass. Its step scatters from glass to glass by 0.6 to 1.2 V, depending on the layer, so only the mean of many is a prediction. A state's shares are as the DFT code divides it among the atoms, and another division would give other shares.", "zero_of_the_shifts": "The blank only adds HfO₂ to HfO₂, which should shift nothing, yet its vacuum step lies 0.26 ± 0.05 V from that of the stack with no layer, for an unknown cause. So the zero of these shifts is unsure by about that much, and those from the blank were mostly more negative than the measured ones. This layer's mean shift is negative from the blank and positive from the stack with no layer, so the calculation doesn't show which way it moves a threshold.", "threshold_shift_of_all_cells_V": {"mean": -0.03, "standard_error": 0.064, "cells": 124, "mean_from_the_stack_with_no_layer": 0.237}, "r2SCAN": {"vacuum_step_hafnia_less_silica_eV": -1.277, "slab_gap_eV": 2.967, "highest_filled_state_shares": {"O": 0.94, "Si": 0.0, "Hf": 0.05, "Ti": 0.0, "Ge": 0.0}, "lowest_empty_state_shares": {"O": 0.21, "Si": 0.01, "Hf": 0.02, "Ti": 0.76, "Ge": 0.0}, "threshold_shift_V": 0.509, "largest_force_left_eV_per_angstrom": 0.153, "dopants": {"Ge": {"effective_coordination_number": 4.13, "oxygen_bond_angstrom": 1.763, "share_of_its_oxygens_on_Si": 0.45, "share_of_its_oxygens_on_Hf": 0.36}, "Ti": {"effective_coordination_number": 4.11, "oxygen_bond_angstrom": 1.851, "share_of_its_oxygens_on_Si": 0.33, "share_of_its_oxygens_on_Hf": 0.44}}, "Si_O_Si_bridges": 39, "oxygens_on_one_Si": 18, "O_O_bonds": 0}, "structure_from_the_learned_potentials": {"cell_angstrom": [10.5, 10.5, 29.0], "elements": "O Si Si O O Si Si O O Si O O O O O O Si Si O O O O O Si O O O O O Si O O Si Si Si O O O O O Si O Si O O Si O Si O O O O O O Si Si Si O Si O Si O O O O O Si Si Si O O O O O Hf O O O O O Hf O Hf O Hf O O O O Hf O O O O O Hf O Hf Hf O Hf O O Hf Hf O O O O Hf O O Hf O O Hf Hf O Hf Hf O Hf Hf O O O Hf O O O O Hf O Hf O O Hf Hf O O O O O O O O O Ti Ge O Ge O O Ge O Ge O Ge O O O O Ti O Ge O O O", "tags": "100010010110110111110011000011111010011100101100100110011100101100100111222212212121221211222221122221211212112212211212111111212112211222111111111111111111111111111111", "positions_angstrom": [[8.995, 3.455, 10.24], [0.858, 0.258, 6.455], [0.683, 7.931, 6.107], [0.767, 7.976, 7.737], [6.357, 1.383, 17.142], [5.648, 7.048, 6.362], [1.409, 3.101, 6.52], [4.26, 5.292, 11.918], [6.904, 7.275, 5.309], [1.458, 2.389, 12.216], [9.563, 0.304, 11.363], [8.52, 2.298, 7.982], [2.954, 1.803, 12.398], [2.58, 1.072, 15.827], [2.857, 6.079, 7.827], [0.455, 1.64, 13.205], [0.608, 5.328, 12.611], [7.401, 2.304, 16.327], [8.976, 8.218, 11.382], [1.065, 8.999, 10.464], [10.346, 3.455, 6.262], [1.143, 9.414, 5.573], [7.097, 1.498, 10.082], [9.894, 9.389, 10.687], [4.306, 6.373, 5.706], [8.108, 4.556, 6.761], [7.948, 8.412, 7.394], [8.141, 2.042, 5.509], [6.859, 9.962, 11.814], [7.843, 2.706, 9.365], [3.189, 4.722, 19.848], [4.74, 5.31, 9.421], [5.588, 6.91, 13.984], [8.178, 8.204, 5.773], [6.25, 0.187, 10.509], [1.36, 10.481, 7.978], [1.685, 6.778, 5.579], [1.115, 2.327, 10.612], [6.31, 9.569, 9.35], [2.078, 4.768, 9.875], [8.206, 0.493, 6.063], [6.148, 6.028, 7.51], [4.162, 1.986, 11.334], [6.993, 0.261, 7.158], [10.426, 5.262, 14.092], [3.294, 6.631, 12.066], [1.627, 2.932, 8.107], [8.802, 3.104, 6.586], [9.747, 9.518, 9.09], [5.395, 8.51, 7.091], [6.852, 3.969, 9.012], [5.364, 2.766, 12.068], [3.16, 7.083, 10.466], [9.749, 0.4, 6.577], [2.838, 5.842, 6.233], [2.089, 3.157, 9.619], [8.692, 5.002, 10.608], [6.208, 7.327, 10.774], [6.639, 9.308, 7.826], [1.596, 1.596, 5.887], [0.788, 4.977, 15.436], [2.412, 4.269, 5.947], [6.938, 7.658, 13.41], [4.724, 0.558, 10.822], [9.667, 7.594, 5.584], [8.064, 9.692, 5.068], [3.198, 5.841, 9.385], [0.899, 9.18, 8.828], [7.376, 5.182, 8.078], [8.396, 5.859, 9.222], [6.761, 2.498, 14.874], [3.605, 2.691, 9.974], [4.541, 6.566, 22.12], [4.211, 8.315, 23.931], [3.062, 10.066, 23.506], [7.019, 4.816, 23.885], [1.667, 3.607, 15.354], [9.464, 8.318, 23.929], [7.062, 10.069, 21.926], [3.125, 8.324, 19.93], [0.398, 1.316, 22.399], [9.255, 3.083, 18.651], [5.655, 4.815, 22.407], [5.986, 8.307, 20.37], [3.065, 3.065, 23.503], [1.767, 4.821, 23.882], [1.042, 10.028, 18.322], [7.068, 6.56, 21.924], [6.133, 6.275, 18.073], [7.231, 9.867, 19.735], [4.538, 3.066, 22.112], [4.537, 10.068, 22.121], [9.789, 6.569, 22.116], [1.766, 1.316, 23.872], [9.463, 4.821, 23.932], [2.406, 10.159, 19.867], [5.915, 3.203, 18.83], [8.318, 6.566, 23.509], [5.653, 1.318, 22.41], [9.461, 1.312, 23.927], [8.316, 3.067, 23.514], [8.366, 2.654, 12.707], [1.813, 3.07, 21.919], [1.866, 3.158, 19.86], [6.671, 3.561, 13.257], [7.068, 3.066, 21.927], [3.77, 3.126, 17.493], [9.789, 3.07, 22.123], [0.658, 1.34, 20.247], [7.553, 2.957, 19.917], [9.782, 10.066, 22.11], [7.022, 8.316, 23.877], [4.772, 4.86, 18.607], [1.813, 10.063, 21.918], [1.817, 6.565, 21.919], [4.835, 1.424, 18.438], [2.104, 6.623, 19.814], [4.207, 1.32, 23.931], [6.81, 7.804, 16.842], [3.065, 6.565, 23.507], [1.204, 2.448, 17.955], [9.973, 1.211, 18.533], [7.166, 6.657, 19.845], [1.064, 7.142, 17.996], [0.725, 4.84, 20.243], [6.368, 9.261, 18.004], [0.404, 4.82, 22.404], [8.746, 0.098, 14.048], [1.77, 8.318, 23.876], [8.455, 1.128, 19.921], [0.594, 8.169, 20.278], [8.316, 10.065, 23.508], [7.019, 1.32, 23.886], [9.95, 8.273, 18.634], [7.673, 3.886, 16.82], [4.209, 4.812, 23.926], [0.402, 8.319, 22.401], [5.651, 8.317, 22.407], [5.91, 1.013, 20.126], [7.216, 4.956, 11.475], [5.73, 5.174, 20.348], [3.479, 10.455, 18.012], [0.436, 9.99, 15.922], [3.409, 6.288, 17.918], [9.903, 5.532, 11.528], [1.908, 6.15, 15.465], [10.35, 4.915, 16.739], [8.9, 4.762, 17.829], [9.297, 1.206, 12.838], [8.601, 6.769, 17.972], [2.322, 2.604, 16.591], [5.957, 5.327, 13.954], [8.991, 9.957, 18.11], [2.389, 7.121, 16.792], [1.449, 3.973, 12.5], [7.278, 8.267, 11.839], [3.269, 1.588, 19.932], [2.094, 10.136, 16.744], [2.808, 8.655, 16.151], [1.759, 6.477, 12.556], [8.503, 8.27, 20.048], [4.238, 7.43, 13.138], [9.18, 10.173, 15.75], [8.853, 1.495, 16.473], [5.647, 5.669, 10.866], [5.432, 7.429, 15.498], [8.224, 4.889, 19.704], [8.378, 8.572, 15.898]]}, "structure_after_r2SCAN": {"cell_angstrom": [10.5, 10.5, 29.0], "elements": "O Si Si O O Si Si O O Si O O O O O O Si Si O O O O O Si O O O O O Si O O Si Si Si O O O O O Si O Si O O Si O Si O O O O O O Si Si Si O Si O Si O O O O O Si Si Si O O O O O Hf O O O O O Hf O Hf O Hf O O O O Hf O O O O O Hf O Hf Hf O Hf O O Hf Hf O O O O Hf O O Hf O O Hf Hf O Hf Hf O Hf Hf O O O Hf O O O O Hf O Hf O O Hf Hf O O O O O O O O O Ti Ge O Ge O O Ge O Ge O Ge O O O O Ti O Ge O O O", "tags": "100010010110110111110011000011111010011100101100100110011100101100100111222212212121221211222221122221211212112212211212111111212112211222111111111111111111111111111111", "positions_angstrom": [[8.975, 3.453, 10.272], [0.858, 0.258, 6.455], [0.683, 7.931, 6.107], [0.767, 7.976, 7.737], [5.687, 1.76, 17.311], [5.648, 7.048, 6.362], [1.409, 3.101, 6.52], [4.252, 5.307, 11.974], [6.904, 7.275, 5.309], [1.465, 2.432, 12.256], [9.566, 0.337, 11.397], [8.52, 2.298, 7.982], [2.972, 1.867, 12.416], [1.752, 1.379, 16.307], [2.857, 6.079, 7.827], [0.471, 1.628, 13.218], [0.557, 5.353, 12.702], [6.854, 2.573, 16.558], [9.002, 8.264, 11.481], [1.079, 9.032, 10.468], [10.346, 3.455, 6.262], [1.143, 9.414, 5.573], [7.097, 1.502, 10.075], [9.91, 9.414, 10.724], [4.306, 6.373, 5.706], [8.108, 4.556, 6.761], [7.948, 8.412, 7.394], [8.141, 2.042, 5.509], [6.892, 10.015, 11.826], [7.844, 2.713, 9.368], [2.73, 5.045, 20.374], [4.772, 5.406, 9.472], [5.577, 7.005, 14.119], [8.178, 8.204, 5.773], [6.256, 0.192, 10.512], [1.36, 10.481, 7.978], [1.685, 6.778, 5.579], [1.123, 2.402, 10.652], [6.304, 9.571, 9.352], [2.108, 4.78, 9.884], [8.206, 0.493, 6.063], [6.148, 6.028, 7.51], [4.183, 2.022, 11.35], [6.993, 0.261, 7.158], [10.24, 5.347, 14.116], [3.28, 6.64, 12.143], [1.627, 2.932, 8.107], [8.802, 3.104, 6.586], [9.739, 9.511, 9.122], [5.395, 8.51, 7.091], [6.852, 3.969, 9.012], [5.383, 2.821, 12.075], [3.13, 7.088, 10.533], [9.749, 0.4, 6.577], [2.838, 5.842, 6.233], [2.102, 3.175, 9.62], [8.688, 5.01, 10.627], [6.24, 7.38, 10.901], [6.639, 9.308, 7.826], [1.596, 1.596, 5.887], [0.283, 5.289, 15.646], [2.412, 4.269, 5.947], [6.892, 7.844, 13.566], [4.741, 0.583, 10.862], [9.667, 7.594, 5.584], [8.064, 9.692, 5.068], [3.208, 5.878, 9.407], [0.899, 9.18, 8.828], [7.376, 5.182, 8.078], [8.397, 5.852, 9.226], [6.518, 2.66, 14.989], [3.614, 2.69, 9.972], [3.99, 6.858, 22.584], [3.66, 8.608, 24.395], [2.512, 10.358, 23.969], [6.469, 5.108, 24.348], [1.311, 4.044, 15.854], [8.914, 8.611, 24.392], [6.512, 10.362, 22.389], [2.543, 8.603, 20.321], [-0.152, 1.608, 22.862], [8.576, 3.462, 18.901], [5.105, 5.108, 22.87], [5.414, 8.623, 20.834], [2.515, 3.358, 23.966], [1.217, 5.114, 24.345], [0.441, 10.352, 18.814], [6.518, 6.852, 22.387], [5.439, 6.658, 18.556], [6.688, 10.214, 20.207], [3.988, 3.358, 22.576], [3.986, 10.361, 22.584], [9.239, 6.862, 22.579], [1.216, 1.608, 24.335], [8.913, 5.114, 24.395], [1.845, 10.46, 20.324], [5.404, 3.455, 19.178], [7.768, 6.859, 23.972], [5.103, 1.611, 22.874], [8.911, 1.604, 24.39], [7.766, 3.36, 23.977], [8.355, 2.719, 12.817], [1.262, 3.362, 22.382], [1.412, 3.45, 20.336], [6.642, 3.633, 13.315], [6.518, 3.359, 22.391], [3.18, 3.377, 18.011], [9.238, 3.362, 22.587], [0.087, 1.678, 20.715], [6.988, 3.536, 20.343], [9.232, 10.359, 22.574], [6.472, 8.608, 24.341], [4.207, 5.109, 19.032], [1.262, 10.356, 22.382], [1.267, 6.858, 22.382], [4.354, 1.642, 18.81], [1.514, 6.902, 20.266], [3.657, 1.613, 24.394], [6.264, 8.182, 17.25], [2.515, 6.858, 23.97], [0.585, 2.855, 18.453], [9.34, 1.606, 19.069], [6.525, 7.0, 20.298], [0.427, 7.402, 18.446], [0.224, 5.125, 20.709], [5.789, 9.652, 18.47], [-0.147, 5.113, 22.868], [8.696, 0.257, 14.129], [1.219, 8.61, 24.339], [7.814, 1.652, 20.414], [0.014, 8.455, 20.731], [7.766, 10.358, 23.971], [6.469, 1.613, 24.35], [9.364, 8.617, 19.078], [7.028, 4.178, 17.039], [3.659, 5.104, 24.389], [-0.148, 8.612, 22.864], [5.101, 8.61, 22.87], [5.274, 1.21, 20.535], [7.218, 4.985, 11.491], [5.352, 5.279, 20.788], [2.865, 10.807, 18.44], [-0.159, 9.993, 16.462], [2.704, 6.387, 18.274], [9.915, 5.528, 11.537], [1.151, 6.65, 15.778], [9.619, 5.205, 16.767], [8.261, 5.106, 17.996], [9.298, 1.266, 12.861], [7.96, 7.218, 18.122], [1.718, 2.924, 17.101], [6.01, 5.442, 13.977], [8.385, 10.335, 18.803], [1.728, 7.373, 17.224], [1.39, 3.988, 12.649], [7.3, 8.326, 11.964], [2.728, 1.866, 20.391], [1.475, 10.388, 17.238], [2.328, 8.918, 16.755], [1.749, 6.468, 12.661], [7.924, 8.485, 20.467], [4.218, 7.444, 13.221], [8.716, 10.545, 15.917], [8.29, 1.734, 16.8], [5.647, 5.736, 10.949], [5.333, 7.454, 15.65], [7.774, 5.381, 19.919], [7.59, 9.23, 16.218]]}, "run_times": ["melt and quench of 2 cells with the learned potential PET-MAD, 64 runs (168 atoms): 2,478 to 6,967 s each on 4 vCPUs (AMD EPYC, Intel Xeon).", "r²SCAN relaxation, 127 runs (168 atoms): 91 to 1,007 s each on 16 vCPUs (AMD EPYC, Intel Xeon).", "HSE06 single point, 4 runs (168 atoms): 656 to 1,028 s each on 16 vCPUs (AMD EPYC, Intel Xeon)."]}